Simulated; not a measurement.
{"formula": "YAuSe2", "space_group": "Ama2", "property": "Mössbauer parameters", "of": {"nucleus": "197Au"}, "method": {"name": "r²SCAN", "program": "dft", "known_error": "Those of linear gold(I) were 11 to 38% too small, and those of square-planar gold(III) up to 1.9 mm/s off, most of all where the measured one is near zero."}, "notes": ["Spin–orbit coupling is left out, which can move the gradients at and beside Au. In our tests it moved some heavy elements' by next to nothing, and Bi's in Bi₂Se₃ by over half.", "The remaining notes are on the crystal's structure and ground state.", "The gap in r²SCAN is typically 20 to 30% too narrow, by our tests."], "caution": "The crystal's structure or ground state is in some doubt; see the notes after the results.", "values": {"sites": {"Au": {"isomer_shift_mm_per_s": null, "quadrupole_splitting_mm_per_s": -3.24, "Vzz_1e21_V_per_m2": -28.7, "asymmetry": 0.64, "Vzz_axis": "towards a neighbouring Se"}}}, "structure": {"cell": {"a": 7.841, "b": 3.906, "c": 12.491}, "sites": [["Y", "4b", 0.25, 0.0133, 0], ["Au", "4a", 0, 0, 0.1959], ["Se", "4a", 0, 0, 0.4241], ["Se", "4b", 0.25, 0.1046, 0.6847]], "relaxed_in": "r²SCAN", "starting_structure": "a calculated one from the Alexandria database"}, "ground_state": {"method": "r²SCAN", "program": "dft", "energy_above_hull_meV_per_atom": 88, "magnetic_order": "none"}, "notes_on_the_results": {"notes": ["The parameters are for atoms at rest. Velocities are for the γ ray of 77.3 keV. The splitting has the sign of eQVzz, for the ground level's tabulated quadrupole moment Q of +547 mb (Stone, IAEA, INDC(NDS)-0833, 2021).", "At Au the isomer shift comes out as +1.94 mm/s.", "By Löwdin's projections in the DFT code, Au's d orbitals hold 9.64 electrons, and dxy + dx²−y² − (dxz + dyz)/2 − dz² is +0.16, with z along the axis of Vzz. These counts move charge from anions to cations, so they compare only between sites with like neighbours, and to about 0.03 electron. A positive imbalance makes Vzz more positive, but uneven p orbitals, which aren't counted, often outweigh it.", "The isomer shift is against a source in Pt, from the density at the nucleus by a straight line that is fitted to the measured shifts of 12 sites. It misses those by nearly a fifth of their range, so the shift isn't given as a value.", "The remaining notes are on the crystal's structure and ground state.", "Another structure of this formula, one built by analogy with a form of YAgSe₂, in space group Pnma, lies 32 meV per atom below the crystal.", "We don't give the band gap with spin–orbit coupling, which is in doubt."]}, "run_times": {"this_property": ["r²SCAN single point with electric field gradients (8 atoms, 240 k-points): 15 s on 4 vCPUs (Intel Xeon).", "r²SCAN single point (8 atoms, 240 k-points): 45 s on 4 vCPUs (Intel Xeon).", "Together these used 4.0 vCPU-minutes."]}}